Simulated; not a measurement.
{"material": "amorphous SiO₂/largely crystalline HfO₂ with an oxide layer of 50% Nb and 50% Zr, at 10.9×10¹⁴ cations/cm²", "family": "thinner and thicker dipole layers between amorphous silica and largely crystalline hafnia", "design": {"dopant": "Zr", "codopant": "Nb", "share": 50, "cations": 12}, "added_cations_1e14_per_cm2": {"Nb": 5.44, "Zr": 5.44}, "method": "Learned potentials made this structure. NEP89 quenched the two films, and PET-MAD relaxed them, and then, with every mass set to 25 u, melted the middle of the stack at 5000 K, held it at 3200 K for 4.5 ps, cooled it to 1400 K in 9 ps and then to 100 K, and relaxed it. r²SCAN at 500 eV (PAW, Γ point, dipole correction) then relaxed it for up to 12 steps, towards 0.12 eV/Å. Atoms tagged 0 stayed where the potentials put them, and those tagged 2 moved as one body. The undoped stacks' and crystalline oxides' values were calculated beforehand in the DFT code, with the same PAW files. A threshold shift is the vacuum step of a blank, which is the same stack with a layer of HfO₂, less this stack's. The blank's layer has as many cations as this one. What HSE06 adds to the blank is taken from a blank with eight. No cell was tested for whether bonds still join the silica to the hafnia.", "check_against_measurements": "At this dose the method failed its check. With La, Al and Y, mean shifts from the blank were 0.37 V off, where predicting no shift gives 0.29, though the three came out in the measured order. From the stack with no layer, which wasn't the check's zero, they were 0.20 V off. The measured values were interpolated or scaled from other doses, and the other elements and quantities are unchecked at this one. No measured shift was compared for Nb. No measured shift was compared for Zr.", "limits": "There is no silicon channel, gate metal or fixed charge, and the layer was put at the interface by hand. The potentials have no explicit long-range electrostatics. PET-MAD's energies favour large dipoles more than r²SCAN's do, so it probably exaggerates differences between layers. The slab's free faces can set its gap. The melt's height is fixed by an assumed volume for each oxide, which the added thickness mostly repeats.", "note": "This is one small glass. Its step scatters from glass to glass by 0.6 to 1.2 V, depending on the layer, so only the mean of many is a prediction. A state's shares are as the DFT code divides it among the atoms, and another division would give other shares.", "zero_of_the_shifts": "The blank only adds HfO₂ to HfO₂, which should shift nothing, yet its vacuum step lies 0.41 ± 0.05 V from that of the stack with no layer, for an unknown cause. So the zero of these shifts is unsure by about that much, and those from the blank were mostly more negative than the measured ones. This layer's mean shift is negative from the blank and positive from the stack with no layer, so the calculation doesn't show which way it moves a threshold.", "threshold_shift_of_all_cells_V": {"mean": -0.252, "standard_error": 0.07, "cells": 127, "mean_from_the_stack_with_no_layer": 0.148}, "r2SCAN": {"vacuum_step_hafnia_less_silica_eV": -2.341, "slab_gap_eV": 2.822, "highest_filled_state_shares": {"O": 0.95, "Si": 0.03, "Hf": 0.0, "Zr": 0.02, "Nb": 0.0}, "lowest_empty_state_shares": {"O": 0.32, "Si": 0.0, "Hf": 0.02, "Zr": 0.02, "Nb": 0.64}, "threshold_shift_V": 0.364, "largest_force_left_eV_per_angstrom": 0.184, "dopants": {"Nb": {"effective_coordination_number": 5.19, "oxygen_bond_angstrom": 1.954, "share_of_its_oxygens_on_Si": 0.09, "share_of_its_oxygens_on_Hf": 0.48}, "Zr": {"effective_coordination_number": 5.2, "oxygen_bond_angstrom": 2.094, "share_of_its_oxygens_on_Si": 0.35, "share_of_its_oxygens_on_Hf": 0.38}}, "Si_O_Si_bridges": 42, "oxygens_on_one_Si": 12, "O_O_bonds": 0}, "structure_from_the_learned_potentials": {"cell_angstrom": [10.5, 10.5, 31.0], "elements": "O O Si O Si O O O O O Si Si O O O O O O O Si O O Si O O O O O Si O O O O Si O Si O Si O O Si O O O Si O O O Si O Si Si Si Si Si O O O O O O O O O Si Si Si Si O Si O Si Hf O O O Hf Hf O O O O O O Hf Hf O O O O O O O O O O O O O O O Hf Hf O O Hf Hf O O Hf Hf O O O Hf O O Hf Hf Hf O Hf O O O O O Hf O O Hf Hf O Hf O O O O Hf Hf O O Hf Hf Zr O O O O O O O Nb Zr O O O Zr O Zr Nb Nb Zr O O O O O Nb O O O O O O Nb O O O O O Nb Zr", "tags": "000100110111100000111011001101010000010101100100101111111100111110000000112212212121222121111221222222112111122221221122112121122211211112121112111111111111111111111111111111111111111", "positions_angstrom": [[3.497, 2.172, 6.271], [4.709, 10.22, 8.598], [0.591, 2.062, 8.633], [7.401, 2.525, 9.401], [2.102, 1.363, 6.281], [1.678, 7.81, 5.173], [0.91, 1.866, 10.174], [3.8, 3.069, 11.524], [9.574, 1.588, 8.289], [8.782, 0.452, 10.45], [6.097, 3.451, 9.249], [10.383, 4.77, 14.632], [5.884, 4.15, 10.691], [1.025, 2.388, 5.616], [9.637, 4.157, 6.364], [4.038, 8.484, 5.825], [7.383, 0.137, 8.24], [5.687, 0.768, 6.431], [6.206, 6.723, 11.69], [2.974, 4.488, 11.521], [10.246, 5.24, 13.083], [10.448, 8.305, 8.906], [4.768, 9.945, 10.231], [0.39, 3.256, 14.916], [1.365, 6.654, 7.554], [8.922, 6.267, 7.984], [9.873, 6.164, 10.482], [2.217, 7.712, 9.845], [2.509, 8.99, 5.931], [1.414, 3.975, 11.47], [2.26, 10.498, 5.406], [3.806, 0.448, 11.059], [4.19, 7.248, 8.202], [8.236, 1.189, 9.108], [9.948, 6.637, 5.638], [6.011, 10.142, 7.572], [7.526, 5.428, 5.944], [3.715, 7.12, 9.778], [5.747, 3.474, 6.346], [3.196, 5.244, 12.94], [4.978, 2.168, 6.885], [8.874, 7.466, 12.493], [9.054, 5.173, 15.5], [4.911, 2.234, 8.528], [9.001, 5.64, 6.492], [8.036, 4.922, 11.926], [5.216, 6.1, 6.306], [1.629, 1.094, 7.829], [0.901, 2.417, 11.691], [0.963, 3.523, 7.993], [4.338, 5.012, 14.063], [9.34, 7.155, 9.279], [6.443, 5.134, 11.873], [3.582, 1.585, 12.207], [9.29, 5.954, 11.998], [3.531, 5.592, 10.391], [10.159, 0.07, 15.13], [1.993, 1.622, 12.597], [6.573, 4.87, 8.398], [2.074, 9.091, 7.484], [8.037, 7.955, 9.811], [6.243, 10.072, 10.845], [4.52, 8.323, 10.533], [4.433, 1.348, 13.575], [9.394, 0.414, 11.946], [6.244, 4.941, 6.792], [4.938, 7.596, 6.834], [1.471, 7.997, 8.479], [6.199, 8.6, 7.106], [1.042, 6.544, 5.954], [1.518, 5.007, 5.671], [0.704, 3.779, 6.39], [1.026, 6.561, 20.465], [4.69, 2.653, 21.841], [6.353, 6.611, 24.012], [9.853, 4.088, 23.822], [6.346, 3.934, 21.693], [8.103, 5.496, 24.304], [8.099, 9.375, 25.758], [3.137, 10.063, 19.948], [6.353, 4.086, 23.82], [9.866, 7.876, 20.115], [2.853, 6.61, 24.013], [6.507, 5.387, 20.289], [4.602, 5.496, 24.304], [1.101, 0.248, 24.29], [8.106, 6.936, 25.824], [6.357, 0.03, 20.133], [9.852, 1.367, 24.004], [8.093, 7.983, 21.855], [0.992, 7.94, 21.952], [9.522, 2.251, 17.126], [4.542, 5.208, 21.995], [4.6, 9.376, 25.762], [4.603, 6.935, 25.827], [9.817, 5.241, 20.216], [6.35, 9.339, 23.808], [4.601, 4.122, 25.773], [9.853, 6.613, 24.002], [4.601, 1.68, 25.818], [9.853, 9.342, 23.806], [6.354, 8.085, 25.394], [4.758, 6.6, 20.388], [4.564, 0.01, 22.116], [2.853, 9.336, 23.808], [7.969, 6.628, 16.349], [9.941, 9.288, 21.705], [1.033, 2.748, 21.867], [4.802, 7.992, 21.896], [1.102, 5.496, 24.303], [9.853, 8.084, 25.389], [1.103, 4.122, 25.775], [1.102, 1.679, 25.821], [1.101, 5.266, 22.16], [2.853, 8.085, 25.395], [2.852, 1.363, 24.002], [9.603, 2.668, 19.838], [6.428, 9.145, 21.722], [9.853, 2.829, 25.402], [6.352, 2.828, 25.4], [6.309, 2.478, 16.473], [9.798, 8.942, 18.318], [8.101, 4.122, 25.776], [8.13, 5.229, 22.181], [2.851, 4.086, 23.819], [4.756, 10.206, 17.747], [2.786, 5.432, 17.212], [4.601, 0.247, 24.288], [1.098, 6.935, 25.824], [6.352, 1.363, 24.006], [8.086, 1.255, 20.379], [2.705, 3.733, 21.702], [8.102, 1.68, 25.822], [2.799, 9.038, 21.736], [8.028, 2.687, 21.8], [4.38, 6.283, 15.076], [4.706, 5.036, 18.591], [1.101, 9.374, 25.76], [9.872, 3.824, 21.726], [8.102, 0.25, 24.289], [8.003, 4.203, 18.161], [4.327, 7.652, 18.524], [8.182, 6.56, 20.374], [2.852, 2.829, 25.398], [4.566, 1.187, 20.429], [2.317, 4.874, 19.964], [8.147, 10.159, 12.831], [6.078, 7.819, 16.762], [2.655, 1.053, 16.019], [0.843, 10.249, 17.687], [8.054, 8.001, 14.988], [9.928, 1.961, 12.258], [6.173, 3.654, 17.84], [2.654, 9.416, 17.981], [0.253, 5.379, 17.798], [2.768, 7.917, 16.512], [5.742, 4.727, 13.29], [4.365, 1.91, 15.518], [7.848, 9.724, 17.893], [9.454, 9.075, 14.023], [6.154, 9.033, 18.188], [1.199, 6.731, 16.758], [0.639, 1.513, 16.0], [1.294, 7.856, 18.62], [3.979, 3.722, 14.989], [8.115, 0.073, 22.117], [1.047, 5.853, 15.127], [1.328, 2.974, 17.756], [4.513, 6.398, 16.991], [4.228, 2.766, 17.632], [1.14, 10.378, 22.155], [9.5, 10.354, 19.945], [6.322, 2.59, 19.665], [3.09, 2.528, 19.946], [2.887, 7.284, 20.632], [9.823, 3.663, 18.222], [0.009, 9.835, 12.376], [10.188, 7.888, 16.485], [6.227, 5.339, 16.698], [8.386, 7.117, 18.27], [6.421, 7.946, 19.902], [2.843, 3.784, 18.413], [7.21, 8.436, 11.481]]}, "structure_after_r2SCAN": {"cell_angstrom": [10.5, 10.5, 31.0], "elements": "O O Si O Si O O O O O Si Si O O O O O O O Si O O Si O O O O O Si O O O O Si O Si O Si O O Si O O O Si O O O Si O Si Si Si Si Si O O O O O O O O O Si Si Si Si O Si O Si Hf O O O Hf Hf O O O O O O Hf Hf O O O O O O O O O O O O O O O Hf Hf O O Hf Hf O O Hf Hf O O O Hf O O Hf Hf Hf O Hf O O O O O Hf O O Hf Hf O Hf O O O O Hf Hf O O Hf Hf Zr O O O O O O O Nb Zr O O O Zr O Zr Nb Nb Zr O O O O O Nb O O O O O O Nb O O O O O Nb Zr", "tags": "000100110111100000111011001101010000010101100100101111111100111110000000112212212121222121111221222222112111122221221122112121122211211112121112111111111111111111111111111111111111111", "positions_angstrom": [[3.497, 2.172, 6.271], [4.709, 10.22, 8.598], [0.591, 2.062, 8.633], [7.402, 2.524, 9.406], [2.102, 1.363, 6.281], [1.678, 7.81, 5.173], [0.938, 1.847, 10.17], [3.807, 3.071, 11.355], [9.574, 1.588, 8.289], [8.775, 0.469, 10.446], [6.107, 3.458, 9.248], [10.719, 5.111, 14.407], [5.956, 4.18, 10.697], [1.025, 2.388, 5.616], [9.637, 4.157, 6.364], [4.038, 8.484, 5.825], [7.383, 0.137, 8.24], [5.687, 0.768, 6.431], [6.252, 6.775, 11.697], [2.995, 4.494, 11.431], [10.407, 5.505, 12.895], [10.448, 8.305, 8.906], [4.778, 9.966, 10.234], [0.779, 3.616, 14.566], [1.365, 6.654, 7.554], [8.922, 6.267, 7.984], [9.864, 6.168, 10.362], [2.23, 7.738, 9.846], [2.509, 8.99, 5.931], [1.431, 4.02, 11.372], [2.26, 10.498, 5.406], [3.801, 0.43, 11.107], [4.19, 7.248, 8.202], [8.236, 1.189, 9.108], [9.948, 6.637, 5.638], [6.011, 10.142, 7.572], [7.526, 5.428, 5.944], [3.729, 7.158, 9.768], [5.747, 3.474, 6.346], [3.203, 5.12, 12.911], [4.978, 2.168, 6.885], [8.987, 7.64, 12.293], [9.457, 5.362, 15.446], [4.911, 2.234, 8.528], [9.001, 5.64, 6.492], [8.109, 5.03, 11.979], [5.216, 6.1, 6.306], [1.629, 1.094, 7.829], [0.923, 2.482, 11.649], [0.963, 3.523, 7.993], [4.392, 5.096, 13.992], [9.306, 7.2, 9.226], [6.51, 5.187, 11.856], [3.597, 1.654, 12.153], [9.334, 6.095, 11.879], [3.578, 5.631, 10.379], [10.274, 0.434, 14.881], [2.019, 1.724, 12.602], [6.573, 4.87, 8.398], [2.074, 9.091, 7.484], [7.988, 7.983, 9.752], [6.245, 10.139, 10.858], [4.54, 8.349, 10.532], [4.478, 1.573, 13.536], [9.41, 0.536, 11.916], [6.244, 4.941, 6.792], [4.938, 7.596, 6.834], [1.471, 7.997, 8.479], [6.199, 8.6, 7.106], [1.042, 6.544, 5.954], [1.518, 5.007, 5.671], [0.704, 3.779, 6.39], [1.16, 7.457, 19.965], [4.811, 3.662, 21.215], [6.465, 7.616, 23.505], [9.965, 5.093, 23.315], [6.477, 4.889, 21.192], [8.215, 6.501, 23.797], [8.21, 10.38, 25.251], [3.385, 10.922, 19.321], [6.465, 5.092, 23.314], [9.975, 8.762, 19.606], [2.964, 7.615, 23.507], [6.547, 6.331, 19.758], [4.714, 6.502, 23.797], [1.213, 1.253, 23.783], [8.218, 7.941, 25.317], [6.505, 1.012, 19.608], [9.964, 2.372, 23.497], [8.2, 8.983, 21.369], [1.094, 8.892, 21.419], [9.719, 2.776, 16.702], [4.682, 6.193, 21.581], [4.712, 10.381, 25.255], [4.714, 7.94, 25.32], [9.913, 6.231, 19.852], [6.462, 10.344, 23.302], [4.712, 5.127, 25.266], [9.964, 7.618, 23.495], [4.712, 2.685, 25.312], [9.965, 10.347, 23.3], [6.465, 9.09, 24.888], [4.836, 7.585, 20.05], [4.655, 0.999, 21.581], [2.964, 10.342, 23.301], [8.196, 6.896, 16.089], [10.045, 10.217, 21.178], [1.105, 3.701, 21.501], [4.914, 8.983, 21.458], [1.213, 6.501, 23.796], [9.965, 9.089, 24.882], [1.215, 5.127, 25.268], [1.214, 2.684, 25.314], [1.288, 6.217, 21.654], [2.964, 9.09, 24.888], [2.963, 2.368, 23.496], [9.784, 3.588, 19.338], [6.529, 10.175, 21.204], [9.964, 3.834, 24.895], [6.464, 3.834, 24.894], [6.507, 2.838, 16.203], [9.897, 9.695, 17.791], [8.213, 5.127, 25.27], [8.175, 6.213, 21.692], [2.962, 5.091, 23.312], [5.055, 10.764, 16.938], [2.919, 6.14, 16.914], [4.712, 1.252, 23.782], [1.209, 7.94, 25.318], [6.464, 2.368, 23.499], [8.239, 2.19, 19.91], [2.796, 4.645, 21.26], [8.214, 2.685, 25.316], [2.897, 10.059, 21.212], [8.182, 3.664, 21.34], [4.394, 6.585, 14.686], [4.884, 5.447, 17.924], [1.213, 10.38, 25.254], [9.98, 4.76, 21.25], [8.214, 1.255, 23.782], [8.155, 4.928, 17.661], [4.528, 8.227, 18.012], [8.271, 7.479, 19.975], [2.964, 3.834, 24.892], [4.682, 2.153, 19.819], [2.627, 5.739, 19.488], [8.23, 10.316, 12.86], [6.225, 8.288, 16.218], [2.829, 1.269, 15.986], [0.93, 10.938, 17.358], [8.141, 8.058, 14.599], [9.94, 2.082, 12.217], [6.366, 4.192, 17.391], [2.846, 10.158, 17.425], [0.426, 6.08, 17.493], [2.913, 8.584, 16.0], [5.787, 4.738, 13.254], [4.622, 2.041, 15.472], [7.994, 10.383, 17.217], [9.655, 9.228, 13.924], [6.387, 9.574, 17.563], [1.437, 7.381, 16.356], [0.77, 1.883, 15.666], [1.415, 8.558, 18.078], [4.154, 3.987, 15.171], [8.241, 1.056, 21.628], [1.261, 6.331, 14.816], [1.546, 3.685, 17.259], [4.73, 6.912, 16.516], [4.472, 3.028, 17.712], [1.253, 11.34, 21.599], [9.521, 11.202, 19.391], [6.596, 3.516, 19.265], [2.932, 3.287, 19.634], [2.993, 8.305, 20.12], [9.998, 4.35, 17.598], [0.084, 9.977, 12.267], [10.304, 8.45, 16.003], [6.415, 5.814, 16.146], [8.365, 7.871, 17.861], [6.507, 8.911, 19.455], [3.038, 4.399, 18.044], [7.244, 8.502, 11.459]]}, "run_times": ["melt and quench of 2 cells with the learned potential PET-MAD, 64 runs (183 atoms): 2,606 to 5,944 s each on 4 vCPUs (AMD EPYC, Intel Xeon).", "r²SCAN relaxation, 127 runs (183 atoms): 111 to 763 s each on 16 vCPUs (AMD EPYC, Intel Xeon).", "HSE06 single point, 4 runs (183 atoms): 611 to 882 s each on 16 vCPUs (AMD EPYC, Intel Xeon)."]}